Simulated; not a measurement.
{"formula": "MnNi3Al4", "space_group": "Pmmm", "property": "Bader charges", "method": {"name": "r²SCAN, with Bader's analysis of the density", "program": "our DFT code", "known_error": "In our tests on over 100 crystals, our DFT code's and VASP's mean charges of an element differed by 0.01 e in the median, and by about 0.3 e at most, in perchlorates, where our DFT code's match a calculation with all the electrons."}, "notes": ["Sites are numbered by element in the order of the structure's list, and are given only where an element's atoms differ by 0.05 e or more.", "A range is over the atoms of one site, which the magnetic order or its distortion makes unlike.", "A Bader charge is not an oxidation state: in a salt it's usually smaller, and in an alloy it also counts how the atoms share the space.", "Our own script averages the atoms' charges, and gives any maximum of the density on a bond between two like atoms of a non-metal or metalloid to those atoms.", "Electrons between the atoms, as in an electride, count as an atom's unless the density has a maximum there.", "The remaining notes are on the crystal's structure and ground state.", "A non-collinear magnetic order, of which none was calculated, may be lower.", "r²SCAN can give a metal moments that are too large, or that the real one lacks, and can choose the wrong order."], "caution": "The crystal's structure or ground state is in some doubt; see the notes after the results.", "structure": {"cell": {"a": 2.839, "b": 4.139, "c": 8.279}, "sites": [["Mn", "1a", 0, 0, 0], ["Ni", "1c", 0, 0, 0.5], ["Ni", "2r", 0, 0.5, 0.2489], ["Al", "1f", 0.5, 0.5, 0], ["Al", "1h", 0.5, 0.5, 0.5], ["Al", "2s", 0.5, 0, 0.2589]], "relaxed_in": "r²SCAN", "starting_structure": "a calculated one from the Alexandria database"}, "values": {"mean_charges_e": {"Mn": -1.16, "Ni": -1.8, "Al": 1.64}, "charges_of_unlike_sites_e": {"Ni1": -1.95, "Ni2": -1.73, "Al1": {"from": 1.38, "to": 1.58}, "Al2": 1.79, "Al3": {"from": 1.62, "to": 1.68}}, "mean_basin_volumes_Å3": {"Mn": 16.9, "Ni": 17.8, "Al": 6.8}}, "ground_state": {"method": "r²SCAN", "program": "our DFT code", "energy_above_hull_meV_per_atom": 46, "magnetic_order": "antiferromagnetic"}, "notes_on_the_results": {"notes": ["The remaining notes are on the crystal's structure and ground state.", "Another structure of this formula, one built by analogy with a form of MnFe₃Al₄, in space group P4/mmm, lies 39 meV per atom below the crystal.", "In its magnetic order, a distortion shifts atoms by up to 0.05 Å, which is averaged out in the structure that is given."]}, "run_times": {"this_property": ["Our DFT code, r²SCAN single point with Bader charges (32 atoms, 288 k-points, spin-polarised): 2.0 min on 16 vCPUs (Intel Xeon)."]}}